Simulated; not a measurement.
{"material": "amorphous SiO₂/largely crystalline HfO₂ with an oxide layer of 75% Al and 25% Li", "family": "dipole layers between amorphous silica and largely crystalline hafnia", "design": {"dopant": "Al", "codopant": "Li", "share": 25}, "added_cations_1e14_per_cm2": {"Al": 5.44, "Li": 1.81}, "method": "Learned potentials made this structure. NEP89 quenched the two films, and PET-MAD relaxed them, and then, with every mass set to 25 u, melted the middle of the stack at 5000 K, held it at 3200 K for 4.5 ps, cooled it to 1400 K in 9 ps and then to 100 K, and relaxed it. r²SCAN at 500 eV (PAW, Γ point, dipole correction) then relaxed it for up to 12 steps, towards 0.12 eV/Å. Atoms tagged 0 stayed where the potentials put them, and those tagged 2 moved as one body. The undoped stacks' and crystalline oxides' values were calculated beforehand in the DFT code, with the same PAW files. A threshold shift is the vacuum step of a blank, which is the same stack with a layer of HfO₂, less this stack's.", "check_against_measurements": "This method missed its check: for six elements, differences between mean shifts were 0.32 V off, where 0.25 was allowed and predicting no change gives 0.44. That supports a large change's direction, and not its size. The other quantities are unchecked. Measured with Al alone, in other stacks: +40 mV for each 10¹⁴/cm² (Suarez-Segovia et al., IEEE Electron Device Letters), and +0.12 V for 0.56 nm of its oxide (Zheng et al., IEEE Transactions on Electron Devices, 2022). No measured shift was compared for Li.", "limits": "There is no silicon channel, gate metal or fixed charge, and the layer was put at the interface by hand. The potentials have no explicit long-range electrostatics. PET-MAD's energies favour large dipoles more than r²SCAN's do, so it probably exaggerates differences between layers. The slab's free faces can set its gap. The melt's height is fixed by an assumed volume for each oxide, which the added thickness mostly repeats.", "note": "This is one small glass. Its step scatters from glass to glass by 0.6 to 1.2 V, depending on the layer, so only the mean of many is a prediction. A state's shares are as the DFT code divides it among the atoms, and another division would give other shares.", "zero_of_the_shifts": "The blank only adds HfO₂ to HfO₂, which should shift nothing, yet its vacuum step lies 0.26 ± 0.05 V from that of the stack with no layer, for an unknown cause. So the zero of these shifts is unsure by about that much, and those from the blank were mostly more negative than the measured ones.", "threshold_shift_of_all_cells_V": {"mean": -0.305, "standard_error": 0.081, "cells": 128, "mean_from_the_stack_with_no_layer": -0.041}, "r2SCAN": {"vacuum_step_hafnia_less_silica_eV": -0.201, "slab_gap_eV": 3.352, "highest_filled_state_shares": {"O": 0.94, "Si": 0.0, "Hf": 0.05, "Al": 0.0, "Li": 0.0}, "lowest_empty_state_shares": {"O": 0.51, "Si": 0.03, "Hf": 0.37, "Al": 0.07, "Li": 0.03}, "threshold_shift_V": -1.623, "largest_force_left_eV_per_angstrom": 0.082, "dopants": {"Al": {"effective_coordination_number": 3.87, "oxygen_bond_angstrom": 1.767, "share_of_its_oxygens_on_Si": 0.48, "share_of_its_oxygens_on_Hf": 0.57}, "Li": {"effective_coordination_number": 2.36, "oxygen_bond_angstrom": 1.903, "share_of_its_oxygens_on_Si": 0.4, "share_of_its_oxygens_on_Hf": 0.6}}, "Si_O_Si_bridges": 43, "oxygens_on_one_Si": 10, "O_O_bonds": 0}, "structure_from_the_learned_potentials": {"cell_angstrom": [10.5, 10.5, 28.0], "elements": "O Si O O O O O O Si Si O O O Si O O O Si O O Si O O O Si Si O Si Si Si Si O O O O O O Si Si O Si O Si O O O O O Si Si O O O Si O O O Si O O Si O Si O O Si Si O O O O O Hf O O O Hf O O O O O O O O O Hf O Hf O O O O O O O Hf O O O O O Hf O Hf O O O Hf O Hf Hf Hf O O O Hf O Hf Hf O O O Hf Hf O Hf O Hf O O Hf O O O Hf O Hf Hf Hf O Hf O O O Al Al Al Al O O O O Al O O O O Al O Li Li", "tags": "110000110001111101010001101100011000100010010101110001001001010101101000212111222211222212122122111221111212222212121111211221222122111112122111111111111111111111", "positions_angstrom": [[10.475, 2.816, 14.685], [0.823, 1.175, 9.246], [7.84, 9.416, 5.603], [8.157, 5.403, 7.392], [1.144, 0.239, 5.85], [3.814, 4.537, 5.59], [6.284, 9.08, 10.428], [6.728, 0.96, 9.635], [5.002, 1.686, 6.125], [2.759, 5.348, 6.553], [5.724, 2.92, 5.379], [7.694, 10.348, 12.451], [4.277, 0.026, 9.723], [3.369, 2.935, 12.741], [7.736, 7.769, 11.945], [5.587, 8.843, 12.993], [7.448, 3.324, 8.901], [10.096, 5.08, 11.102], [1.737, 1.59, 7.972], [3.625, 1.572, 11.905], [8.158, 5.497, 5.765], [0.932, 2.723, 5.652], [3.029, 6.828, 5.971], [9.146, 4.953, 9.814], [9.325, 7.928, 11.592], [9.995, 9.21, 8.655], [9.723, 8.583, 10.151], [0.088, 2.741, 13.024], [6.322, 9.556, 6.169], [4.019, 7.942, 6.587], [8.679, 4.283, 8.442], [5.141, 5.668, 9.985], [7.045, 0.634, 16.797], [1.177, 5.092, 6.452], [6.14, 9.698, 7.787], [0.122, 8.522, 5.607], [1.126, 5.176, 10.654], [4.744, 5.787, 8.449], [5.435, 4.437, 5.834], [9.903, 0.354, 8.705], [6.795, 9.103, 11.969], [5.652, 0.36, 5.509], [0.051, 3.935, 6.23], [3.517, 4.071, 11.481], [9.838, 3.474, 7.624], [5.134, 3.067, 9.942], [8.956, 8.503, 7.643], [1.757, 0.273, 10.265], [3.231, 0.244, 10.954], [6.21, 2.341, 8.999], [4.578, 7.365, 8.024], [5.369, 8.294, 5.755], [9.338, 4.465, 5.276], [4.002, 8.926, 13.351], [8.583, 6.984, 5.364], [2.973, 9.179, 6.496], [0.75, 2.569, 10.061], [1.333, 9.26, 6.453], [5.412, 1.902, 7.67], [9.82, 3.944, 12.271], [9.041, 8.372, 6.021], [3.92, 9.717, 14.786], [1.845, 1.586, 6.352], [4.043, 4.056, 16.895], [5.596, 4.886, 7.396], [5.142, 4.343, 10.939], [5.83, 10.147, 9.326], [3.397, 1.702, 5.942], [9.8, 6.448, 11.834], [3.217, 5.222, 8.136], [0.969, 8.95, 8.01], [6.674, 5.241, 5.135], [6.468, 7.704, 22.438], [1.702, 1.013, 16.278], [10.424, 5.966, 22.812], [3.568, 7.813, 17.217], [5.081, 7.885, 18.728], [1.277, 2.312, 18.775], [2.366, 9.462, 22.859], [5.171, 9.453, 22.808], [2.684, 4.206, 21.035], [10.465, 4.217, 20.849], [4.022, 9.53, 19.219], [9.284, 2.463, 19.235], [2.366, 5.956, 22.853], [7.94, 0.707, 21.048], [6.466, 0.705, 22.435], [7.612, 9.458, 22.865], [0.117, 4.219, 18.776], [10.471, 0.708, 20.852], [7.772, 8.447, 15.313], [10.416, 2.469, 22.803], [2.69, 0.707, 21.044], [3.358, 7.469, 13.398], [5.221, 7.698, 20.85], [7.943, 7.711, 21.054], [9.889, 8.049, 15.058], [9.64, 0.997, 17.143], [6.666, 7.474, 17.385], [5.214, 4.203, 20.842], [2.36, 2.461, 22.854], [9.243, 3.97, 17.101], [5.354, 0.758, 18.751], [9.292, 9.492, 19.164], [2.886, 2.435, 17.475], [10.473, 7.723, 20.859], [0.679, 6.477, 16.881], [7.937, 4.213, 21.042], [3.804, 5.956, 21.325], [7.607, 2.458, 22.854], [9.055, 5.961, 21.338], [1.217, 4.21, 22.432], [10.46, 5.007, 15.725], [5.22, 0.7, 20.847], [1.365, 9.471, 18.215], [5.169, 5.949, 22.804], [2.74, 9.598, 16.575], [6.557, 2.358, 18.753], [0.081, 7.53, 18.679], [8.092, 2.321, 17.64], [5.165, 2.456, 22.801], [8.798, 6.152, 15.425], [1.45, 5.888, 19.088], [1.222, 7.711, 22.442], [1.217, 0.71, 22.437], [4.144, 6.108, 19.075], [3.806, 9.457, 21.331], [7.612, 5.954, 22.863], [9.05, 2.462, 21.329], [9.382, 5.975, 19.151], [10.422, 9.469, 22.823], [3.801, 2.457, 21.324], [3.868, 2.194, 19.157], [9.79, 10.344, 14.799], [6.501, 9.514, 18.823], [7.84, 9.309, 17.336], [3.015, 5.801, 15.435], [6.462, 4.206, 22.43], [0.262, 0.538, 18.808], [9.059, 9.462, 21.343], [2.691, 7.709, 21.047], [2.821, 5.803, 17.563], [1.445, 4.094, 17.069], [9.633, 8.377, 17.027], [10.185, 1.298, 12.541], [9.304, 10.427, 13.104], [1.86, 3.677, 10.776], [7.135, 6.789, 15.802], [2.166, 7.043, 14.543], [6.063, 4.424, 12.172], [4.122, 0.714, 17.038], [1.694, 3.071, 12.638], [5.94, 5.696, 15.083], [0.077, 1.167, 15.633], [3.256, 9.612, 12.075], [4.008, 3.381, 14.112], [9.944, 8.777, 12.846], [0.561, 6.345, 14.266], [4.443, 4.746, 15.261], [1.486, 8.549, 15.314], [6.579, 5.78, 13.167], [5.39, 0.275, 15.56]]}, "structure_after_r2SCAN": {"cell_angstrom": [10.5, 10.5, 28.0], "elements": "O Si O O O O O O Si Si O O O Si O O O Si O O Si O O O Si Si O Si Si Si Si O O O O O O Si Si O Si O Si O O O O O Si Si O O O Si O O O Si O O Si O Si O O Si Si O O O O O Hf O O O Hf O O O O O O O O O Hf O Hf O O O O O O O Hf O O O O O Hf O Hf O O O Hf O Hf Hf Hf O O O Hf O Hf Hf O O O Hf Hf O Hf O Hf O O Hf O O O Hf O Hf Hf Hf O Hf O O O Al Al Al Al O O O O Al O O O O Al O Li Li", "tags": "110000110001111101010001101100011000100010010101110001001001010101101000212111222211222212122122111221111212222212121111211221222122111112122111111111111111111111", "positions_angstrom": [[10.356, 2.678, 14.55], [0.8, 1.17, 9.229], [7.84, 9.416, 5.603], [8.157, 5.403, 7.392], [1.144, 0.239, 5.85], [3.814, 4.537, 5.59], [6.124, 9.034, 10.388], [6.704, 0.936, 9.641], [5.002, 1.686, 6.125], [2.759, 5.348, 6.553], [5.724, 2.92, 5.379], [7.501, 10.217, 12.427], [4.214, 0.049, 9.606], [3.29, 2.802, 12.673], [7.657, 7.663, 11.767], [5.487, 8.518, 12.918], [7.448, 3.324, 8.901], [10.087, 5.066, 11.08], [1.737, 1.59, 7.972], [3.602, 1.452, 11.859], [8.158, 5.497, 5.765], [0.932, 2.723, 5.652], [3.029, 6.828, 5.971], [9.142, 4.974, 9.789], [9.247, 7.877, 11.511], [9.995, 9.21, 8.655], [9.704, 8.568, 10.115], [-0.014, 2.622, 12.901], [6.322, 9.556, 6.169], [4.019, 7.942, 6.587], [8.679, 4.283, 8.442], [5.104, 5.636, 9.991], [6.843, 0.497, 16.636], [1.177, 5.092, 6.452], [6.14, 9.698, 7.787], [0.122, 8.522, 5.607], [1.117, 5.162, 10.641], [4.744, 5.787, 8.449], [5.435, 4.437, 5.834], [9.903, 0.354, 8.705], [6.663, 8.946, 11.914], [5.652, 0.36, 5.509], [0.051, 3.935, 6.23], [3.461, 3.966, 11.439], [9.838, 3.474, 7.624], [5.11, 3.044, 9.903], [8.956, 8.503, 7.643], [1.707, 0.251, 10.242], [3.2, 0.166, 10.875], [6.216, 2.326, 8.998], [4.578, 7.365, 8.024], [5.369, 8.294, 5.755], [9.338, 4.465, 5.276], [3.898, 8.732, 13.227], [8.583, 6.984, 5.364], [2.973, 9.179, 6.496], [0.69, 2.569, 10.011], [1.333, 9.26, 6.453], [5.412, 1.902, 7.67], [9.788, 3.899, 12.204], [9.041, 8.372, 6.021], [3.793, 9.546, 14.638], [1.845, 1.586, 6.352], [3.852, 3.934, 16.762], [5.596, 4.886, 7.396], [5.084, 4.292, 10.922], [5.775, 10.147, 9.306], [3.397, 1.702, 5.942], [9.768, 6.427, 11.787], [3.217, 5.222, 8.136], [0.969, 8.95, 8.01], [6.674, 5.241, 5.135], [6.246, 7.553, 22.241], [1.53, 0.863, 16.124], [10.202, 5.814, 22.614], [3.398, 7.643, 17.015], [4.894, 7.735, 18.548], [1.08, 2.164, 18.59], [2.144, 9.31, 22.662], [4.949, 9.302, 22.611], [2.462, 4.055, 20.838], [10.243, 4.066, 20.651], [3.807, 9.375, 18.988], [9.081, 2.324, 19.041], [2.144, 5.804, 22.655], [7.718, 0.556, 20.85], [6.244, 0.553, 22.238], [7.39, 9.307, 22.667], [-0.089, 4.06, 18.589], [10.249, 0.557, 20.654], [7.606, 8.317, 15.164], [10.194, 2.318, 22.605], [2.468, 0.555, 20.846], [3.159, 7.322, 13.221], [4.999, 7.547, 20.652], [7.721, 7.56, 20.856], [9.731, 7.9, 14.937], [9.442, 0.875, 16.985], [6.498, 7.339, 17.239], [4.992, 4.052, 20.645], [2.138, 2.309, 22.656], [9.055, 3.834, 16.906], [5.172, 0.623, 18.564], [9.071, 9.372, 18.975], [2.693, 2.293, 17.302], [10.251, 7.571, 20.662], [0.472, 6.347, 16.684], [7.715, 4.061, 20.844], [3.582, 5.804, 21.128], [7.385, 2.306, 22.656], [8.833, 5.81, 21.14], [0.994, 4.059, 22.234], [10.289, 4.864, 15.546], [4.998, 0.549, 20.65], [1.166, 9.321, 18.04], [4.947, 5.798, 22.606], [2.575, 9.445, 16.453], [6.376, 2.216, 18.587], [-0.117, 7.361, 18.506], [7.889, 2.207, 17.454], [4.943, 2.305, 22.603], [8.61, 6.011, 15.234], [1.245, 5.738, 18.893], [1.0, 7.56, 22.244], [0.995, 0.559, 22.239], [3.935, 5.966, 18.895], [3.584, 9.306, 21.133], [7.39, 5.803, 22.665], [8.828, 2.31, 21.131], [9.174, 5.819, 18.949], [10.2, 9.318, 22.625], [3.579, 2.306, 21.126], [3.676, 2.045, 18.968], [9.624, 10.254, 14.684], [6.298, 9.373, 18.66], [7.653, 9.184, 17.186], [2.833, 5.642, 15.253], [6.24, 4.054, 22.233], [0.063, 0.391, 18.633], [8.837, 9.31, 21.145], [2.469, 7.558, 20.849], [2.63, 5.666, 17.394], [1.248, 3.958, 16.887], [9.444, 8.234, 16.877], [9.985, 1.223, 12.374], [9.129, 10.357, 13.019], [1.806, 3.648, 10.739], [6.98, 6.67, 15.671], [1.99, 6.907, 14.391], [5.986, 4.334, 12.165], [3.947, 0.588, 16.849], [1.616, 2.922, 12.541], [5.779, 5.559, 14.99], [-0.09, 1.053, 15.513], [3.277, 9.471, 11.911], [3.919, 3.22, 14.047], [9.807, 8.731, 12.765], [0.398, 6.206, 14.109], [4.282, 4.622, 15.153], [1.327, 8.409, 15.173], [6.511, 5.662, 13.176], [5.21, 0.191, 15.416]]}, "run_times": ["melt and quench of 2 cells with the learned potential PET-MAD, 64 runs (162 atoms): 2,732 to 5,122 s each on 4 vCPUs (AMD EPYC, Intel Xeon).", "r²SCAN relaxation, 128 runs (162 atoms): 128 to 1,038 s each on 16 vCPUs (AMD EPYC, Intel Xeon).", "HSE06 single point, 4 runs (162 atoms): 562 to 957 s each on 16 vCPUs (AMD EPYC, Intel Xeon)."]}